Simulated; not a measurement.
{"formula": "Mg3Al14O24", "space_group": "Cm", "property": "point defect", "of": {"defect": "Mg on Al's site", "site": ["Al", "4b", 0.004, 0.2481, 0.3804]}, "method": {"name": "r²SCAN supercell at one k-point, searched from several starting structures in PBEsol, corrected for its size, and set against HSE06's band edges", "program": "VASP 6.6.1, with our DFT code for the band edges and the permittivity, and pydefect 0.10.1 for the correction", "known_error": "This sort of defect wasn't checked systematically, but donors' levels deeper than 0.1 eV were 0.4 eV from measured ones on average, and anion vacancies' 0.6 eV, and localised holes were up to 0.8 eV too deep; formation energies were 0.5 eV off for Schottky and Frenkel pairs, nearly all in halides, and a like calculation of neutral oxygen vacancies was 0.8 eV off."}, "notes": ["The remaining notes are on the crystal's structure and ground state.", "The gap in r²SCAN is typically 20 to 30% too narrow, by our tests."], "caution": "Some of these results are doubtful; see the notes after them.", "structure": {"cell": {"a": 18.573, "b": 5.679, "c": 8.019, "beta": 114.62}, "sites": [["Mg", "2a", 0, 0, 0], ["Mg", "2a", 0.1724, 0, 0.4174], ["Mg", "2a", 0.5067, 0, 0.755], ["Al", "2a", 0.0913, 0, 0.7106], ["Al", "2a", 0.3333, 0, 0.3383], ["Al", "2a", 0.4166, 0, 0.0467], ["Al", "2a", 0.588, 0, 0.2076], ["Al", "2a", 0.668, 0, 0.672], ["Al", "2a", 0.752, 0, 0.3736], ["Al", "2a", 0.8396, 0, 0.0851], ["Al", "2a", 0.9195, 0, 0.5448], ["Al", "4b", 0.004, 0.2481, 0.3804], ["Al", "4b", 0.1732, 0.2453, 0.0374], ["Al", "4b", 0.3337, 0.242, 0.7231], ["O", "2a", 0.0773, 0, 0.462], ["O", "2a", 0.0963, 0, 0.953], ["O", "2a", 0.2467, 0, 0.1356], ["O", "2a", 0.2669, 0, 0.6333], ["O", "2a", 0.4134, 0, 0.8079], ["O", "2a", 0.4235, 0, 0.2989], ["O", "2a", 0.5816, 0, 0.4526], ["O", "2a", 0.5979, 0, 0.9872], ["O", "2a", 0.7517, 0, 0.1263], ["O", "2a", 0.7557, 0, 0.6238], ["O", "2a", 0.9064, 0, 0.7604], ["O", "2a", 0.9242, 0, 0.3048], ["O", "4b", 0.0005, 0.2216, 0.608], ["O", "4b", 0.0052, 0.2798, 0.151], ["O", "4b", 0.1614, 0.2519, 0.7937], ["O", "4b", 0.1711, 0.2807, 0.279], ["O", "4b", 0.3358, 0.2706, 0.4615], ["O", "4b", 0.3471, 0.2528, 0.9654]], "relaxed_in": "r²SCAN", "starting_structure": "a calculated one from the Materials Project"}, "values": {"host_band_gap_eV": 6.43, "stable_charges": [0, -1], "further_charges_may_be_stable": true, "transition_levels": [{"charges": "0/-1", "above_valence_band_eV": 1.75, "below_conduction_band_eV": 4.69, "kind": "hole localised at the defect"}], "formation_energy_with_fermi_level_at_valence_band_top_eV": {"0": 1.09, "-1": 2.84}, "formation_energy_with_fermi_level_in_mid_gap_eV": -0.38, "growth_for_these_energies": {"favours_the_defect": "most", "chemical_potentials_from_elements_at_0_K_eV": {"Mg": -5.14, "Al": -6.62}, "in_equilibrium_with": ["the phases into which the crystal would decompose, in its place", "O₂ gas at 1000 K and 1 bar", "solid Al₂O₃ from the Materials Project", "solid MgAl₂O₄ from the Materials Project"]}, "opposite_growth": {"chemical_potentials_from_elements_at_0_K_eV": {"Mg": -0.72, "Al": 0.0}, "in_equilibrium_with": ["the phases into which the crystal would decompose, in its place", "elemental Al", "solid Al₂O₃ from the Materials Project", "solid MgAl₂O₄ from the Materials Project"], "adds_to_formation_energy_eV": 2.21}, "unpaired_electrons": {"0": 1, "-1": 0}, "capture_of_a_carrier": {"charge_before": 0, "captures": "electron", "zero_phonon_line_eV": 4.69, "relaxation_energy_eV": 1.35, "mean_phonon_energy_meV": 77, "huang_rhys_factor": 17.7, "classical_barrier_to_nonradiative_capture_eV": 2.06, "emission_peak_if_radiative_eV": 3.33, "emission_width_at_300_K_eV": 0.8}}, "ground_state": {"method": "r²SCAN", "program": "our DFT code", "energy_above_hull_meV_per_atom": 21, "magnetic_order": "none"}, "notes_on_the_results": {"notes": ["Charges from +1 to −1 were calculated, in a supercell of 82 atoms whose images lie 9.7 Å apart. There, at one mean-value k-point, away from Γ, VASP relaxed ten defect structures with PBEsol, and then, with r²SCAN, the best at each charge that the defect held. A relaxation stops, often at its first step in the second functional, once it is predicted to gain under 4 meV more in the first or 8 meV in the second, and that gain is counted. One that runs out of steps may have up to 50 meV left. The size correction (after Kumagai and Oba) uses a static permittivity of 8.1 to 8.6 by axis. Of three sites it is on the one that is lowest at a charge of −1, by 0.32 and 0.40 eV in PBEsol. Its other charges were started only there, and on another site its levels may differ. Of the eleven sites that Al has, only three were calculated.", "Aligned by the mean electrostatic potential, HSE06's valence-band top lies 0.92 eV below r²SCAN's, and its conduction-band bottom 0.12 eV above r²SCAN's, whose gap is 5.40 eV with the supercell's settings. Unless it is said below, a deep level stays put while those edges move, so its depth changes by that edge's shift.", "At the level (0/−1) the hole is localised on a single O (one with 2 Al and 1 Mg neighbours). Its energy is taken from the orbital that it empties, in the distorted cell with that orbital filled, since r²SCAN would spread it out, and moves with the valence-band top from r²SCAN to HSE06. It isn't known whether the defect can turn positive, since no starting structure put a second hole into the first one's distortion.", "At a charge of −1, it has 6 O at 1.98 to 2.07 Å, where Al had 6 O at 1.86 to 1.97 Å. At a charge of 0 the defect has the localised hole. 83% of its orbital is on one O. The O's 2 bonds to Al, of 1.79 Å, lengthen by 0.13 Å, and its bond to Mg, of 1.88 Å, lengthens by 0.10 Å.", "These energies put the crystal 21 meV per atom above its competing phases of other formulas, which is within the functional's error, so it is taken as level with them, which narrows the chemical potentials' range or fixes them.", "At a charge of 0 the defect can capture an electron from the conduction-band bottom, which frees 4.69 eV. The atoms then move, by 1.3 amu^½ Å in mass-weighted distance, and give 1.35 eV to phonons, so the emission peaks at 3.33 eV. Of that relaxation, 0.45 eV is the correction for the cell's size, mostly for the ions' polarisation beyond it. The motion and its forces are only those within the cell. By the forces that set off that motion, the phonons' mean energy is 77 meV, and so the Huang–Rhys factor is 18. That makes the band 0.76 eV wide at half its height in the cold, and 0.80 eV at 300 K. The two states' parabolas cross 2.1 eV up, which is the classical barrier to capture without light. Any error in HSE06's gap passes into these energies. Stiff modes rule the phonons' mean energy, so the Huang–Rhys factor is a lower bound. In our tests in GaN, this method's emission peaks were 0.15 to 0.9 eV too low.", "By this method a hole also traps itself in the perfect crystal, by 1.22 eV, so no more than the rest of its depth binds it to the defect.", "O₂ is taken as no richer than at 1000 K and 1 bar, and all else is at 0 K. With the Fermi level less than 3.59 eV below the conduction-band bottom its energy is below zero, so it would form until it had pushed the Fermi level back.", "Only the nearest neighbours are listed, so longer bonds may be left out. HSE06 often makes so wide a gap too narrow, by a few tenths of an eV or, in the widest, by over 2 eV, so levels may lie further from one edge or both than is given, and one just inside the true gap may be missed. The edges' error also passes into the formation energies of charged states, and of those with a shallow or localised carrier."]}, "run_times": {"this_property": ["Our DFT code, r²SCAN single point (41 atoms, 24 k-points): 41 s on 4 vCPUs (Intel Xeon).", "Our DFT code, HSE06 single point (41 atoms, 16 k-points): 83 s on 16 vCPUs (AMD EPYC).", "Our DFT code, r²SCAN single point with band energies (41 atoms, 48 k-points, bands at 4 k-points): 14 s on 16 vCPUs (AMD EPYC).", "Our DFT code, r²SCAN DFPT Γ-point phonons, permittivity and Born charges with their ground state (41 atoms, 24 k-points, further k-points of its own for the field's response): 1.9 min on 16 vCPUs (AMD EPYC).", "pydefect, finite-size charge corrections, 14 runs: 1 to 2 s each on 4 vCPUs (AMD EPYC), summing to 26 s.", "Its runs, timed or not, include those on the perfect crystal, and any on an element, but not those behind its hull of competing phases."]}}